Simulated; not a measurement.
{"formula": "RbBe2P3O10", "space_group": "C2/c", "property": "point defect", "of": {"defect": "C on O's site", "site": ["O", "8f", 0.0486, 0.2709, 0.6523]}, "method": {"name": "r²SCAN supercell at one k-point, searched from several starting structures in PBEsol, corrected for its size, and set against HSE06's band edges", "program": "VASP 6.6.1, with our DFT code for the band edges and the permittivity, and pydefect 0.10.1 for the correction", "known_error": "Twenty-four acceptors' levels were 0.26 eV from measured ones on average, and mostly too deep; formation energies were 0.5 eV off for Schottky and Frenkel pairs, nearly all in halides, and a like calculation of neutral oxygen vacancies was 0.8 eV off."}, "notes": ["Each charge's spin was chosen at a k-point that splits degenerate levels, and in PBEsol unless another came close there, so a higher one may be the true one. Only the nearest neighbours are listed, so longer bonds may be left out.", "The remaining notes are on the crystal's structure and ground state.", "The gap in r²SCAN is typically 20 to 30% too narrow, by our tests."], "caution": "Some of these results are doubtful; see the notes after them.", "values": {"stable_charges": null, "transition_levels": null, "formation_energy_with_fermi_level_at_valence_band_top_eV": null, "formation_energy_with_fermi_level_in_mid_gap_eV": null}, "structure": {"cell": {"a": 12.213, "b": 8.715, "c": 8.956, "beta": 117.4}, "sites": [["Rb", "4e", 0, 0.2001, 0.25], ["Be", "8f", 0.2438, 0.0438, 0.0623], ["P", "4e", 0, 0.6188, 0.25], ["P", "8f", 0.1828, 0.1849, 0.7467], ["O", "8f", 0.0486, 0.2709, 0.6523], ["O", "8f", 0.106, 0.4727, 0.8763], ["O", "8f", 0.1707, 0.0675, 0.8625], ["O", "8f", 0.1955, 0.115, 0.6018], ["O", "8f", 0.2246, 0.1893, 0.1629]], "relaxed_in": "r²SCAN", "starting_structure": "a measured one from the Crystallography Open Database"}, "ground_state": {"method": "r²SCAN", "program": "our DFT code", "energy_above_hull_meV_per_atom": 0, "magnetic_order": "none"}, "notes_on_the_results": {"notes": ["Charges from +4 to −2 were calculated, in a supercell of 128 atoms whose images lie 12.2 Å apart. There, at one mean-value k-point, away from Γ, VASP relaxed 26 defect structures with PBEsol, and then, with r²SCAN, the best at each charge that the defect held. A relaxation stops, often at its first step in the second functional, once it is predicted to gain under 4 meV more in the first or 8 meV in the second, and that gain is counted. One that runs out of steps may have up to 50 meV left. The size correction (after Kumagai and Oba) uses a static permittivity of 4.7 to 6.1 by axis. Of three sites it is on the one that is lowest at a charge of −2, by 2.80 and 2.99 eV in PBEsol. Its other charges were started only there, and on another site its levels may differ. Of the five sites that O has, only three were calculated.", "The band edges are HSE06's, by our DFT code, 7.6 eV apart. Aligned by the mean electrostatic potential, HSE06's valence-band top lies 0.87 eV below r²SCAN's, and its conduction-band bottom 0.31 eV above r²SCAN's, whose gap is 6.42 eV with the supercell's settings. Unless it is said below, a deep level stays put while those edges move, so its depth changes by that edge's shift.", "The defect's levels aren't settled, since at a charge of +4, +2 and +1 a run didn't finish or didn't settle.", "The study goes on without counting those runs of the defect, so none of the numbers below is settled. As the Fermi level rises through the gap, the defect's charge goes from +2 to 0, then −1, then −2. (+2/0) lies 1.94 eV above the valence-band top and 5.66 eV below the conduction-band bottom. It takes more than one electron at once (negative U), and there the charge +1 lies 1.17 eV higher. (0/−1) lies 3.77 eV above the valence-band top and 3.83 eV below the conduction-band bottom. (−1/−2) lies 5.83 eV above the valence-band top and 1.77 eV below the conduction-band bottom.", "At a charge of −2, it has 2 P at 1.62 to 1.66 Å, where O had 2 P at 1.59 to 1.64 Å. At a charge of −1, with one unpaired electron and 72% of the atoms' spin on one C, it has 2 P at 1.70 to 1.72 Å, where O had 2 P at 1.59 to 1.64 Å. At a charge of 0, with two unpaired electrons and 74% of the atoms' spin on one C, it has 2 P at 1.75 Å, where O had 2 P at 1.59 to 1.64 Å. At a charge of +2, it has 1 O at 1.21 Å, where O had 2 P at 1.59 to 1.64 Å (of which 2 P are now 1.82 to 1.85 Å away), and lies 0.5 Å off the site, and one O atom has moved 1.7 Å towards the defect's site.", "Formation energy, not settled: 3.83 eV with the Fermi level in mid-gap (−0.02 eV at the valence-band top and −1.74 eV at the conduction-band bottom), under the conditions of growth that favour the defect most, with chemical potentials, counted from the elements at 0 K, of 0.00 eV for C and −3.40 eV for O, in equilibrium with elemental C, elemental P, solid RbBePO₄ from the Materials Project and solid Be₃(PO₄)₂ (structure by analogy). Where the energy is below zero, the defect would form until it had moved the Fermi level.", "At a charge of 0 the defect can capture an electron from the conduction-band bottom, which frees 3.83 eV. Its luminescence isn't settled, since its levels aren't, so these numbers are only for information. The atoms then move, by 3.5 amu^½ Å in mass-weighted distance, and give 1.37 eV to phonons, so the emission peaks at 2.46 eV. Of that relaxation, 0.39 eV is the correction for the cell's size, mostly for the ions' polarisation beyond it. The motion and its forces are only those within the cell. By the forces that set off that motion, the phonons' mean energy is 91 meV, and so the Huang–Rhys factor is 15. That makes the band 0.83 eV wide at half its height in the cold, and 0.86 eV at 300 K. The two states' parabolas cross 1.1 eV up, which is the classical barrier to capture without light. Any error in HSE06's gap passes into these energies.", "At a charge of +4, +2 and +1 at least one starting structure didn't settle, or rearranged the whole cell, and is left out."]}, "run_times": {"this_property": ["Our DFT code, r²SCAN single point (32 atoms, 3×3×3 k-mesh): 12 s on 4 vCPUs (AMD EPYC).", "Our DFT code, HSE06 single point with band energies (32 atoms, 16 k-points, bands at 1 k-point): 68 s on 16 vCPUs (AMD EPYC).", "Our DFT code, r²SCAN single point with band energies (32 atoms, 48 k-points, bands at 4 k-points): 10 s on 16 vCPUs (AMD EPYC).", "Our DFT code, r²SCAN DFPT Γ-point phonons, permittivity and Born charges with their ground state (32 atoms, 3×3×3 k-mesh, further k-points of its own for the field's response): 52 s on 16 vCPUs (AMD EPYC).", "pydefect, finite-size charge corrections, 22 runs: 2 to 4 s each on 4 vCPUs, summing to 56 s.", "Its runs, timed or not, include those on the perfect crystal, and any on an element, but not those behind its hull of competing phases."]}}